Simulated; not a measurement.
{"formula": "SnSe", "space_group": "P2_1/m", "property": "band gap under pressure", "method": {"name": "r²SCAN+rVV10, from cells of slightly less and more volume with the shape and atoms relaxed, at 0 K", "program": "dft", "known_error": "In our tests of r²SCAN on nine mostly stiff crystals without moments, the gap's dE/d ln V was on average 1.0 eV from the measured one and its dE/dP 7 meV per GPa, though a soft crystal's error per GPa can be many times that."}, "notes": ["Its molecules, chains or layers are only weakly bound to one another, so the modulus, and any slope per GPa, is rough.", "The slopes leave out spin–orbit coupling, which can change them."], "caution": "Some of these results are doubtful; see the notes after them.", "values": {"gap_slope_with_pressure_meV_per_GPa": -132, "gap_slope_with_log_volume_eV": 3.85, "least_direct_gap_slope_with_log_volume_eV": 0.73, "hydrostatic_bulk_modulus_GPa": 29.2}, "measured": ["Measured on SnSe (Pnma): bulk modulus 31 GPa (isothermal).", "Measured on SnSe (alpha-SnSe, GeS type, orthorhombic Pnma): bulk modulus 31.1 GPa (synchrotron powder XRD in DAC)."], "structure": {"cell": {"a": 4.412, "b": 4.167, "c": 6.159, "beta": 108.83}, "sites": [["Sn", "2e", 0.208, 0.25, 0.2369], ["Se", "2e", 0.3439, 0.25, 0.7058]], "relaxed_in": "r²SCAN+rVV10", "starting_structure": "a calculated one from the Alexandria database"}, "ground_state": {"method": "r²SCAN+rVV10", "program": "dft", "energy_above_hull_meV_per_atom": 16, "band_gap_eV": 0.38, "band_gap_with_spin_orbit_eV": 0.36, "magnetic_order": "none"}, "notes_on_the_results": {"notes": ["With 1% less and more volume (steps of 0.01 in ln V), and the shape and atoms relaxed, the pressure changes by +0.30 and −0.28 GPa, which is a bulk modulus of 29.2 GPa. Each 1% of volume changes a by 0.65%, b by 0.07% and c by 0.26%, and the angles too.", "The r²SCAN+rVV10 gap changes by −38 meV when squeezed and by +39 meV when stretched, so dE/d ln V is 3.85 eV and dE/dP is −131.9 meV per GPa.", "The least direct gap changes by −6 meV when squeezed and by +9 meV when stretched, so its dE/d ln V is 0.73 eV and its dE/dP is −25.1 meV per GPa.", "A slope of under 1 eV in the volume is within the method's error, so even its sign is unsure.", "The remaining notes are on the crystal's structure and ground state.", "The crystal lies 16 meV per atom above another structure of this formula, one from the Materials Project in space group Pnma.", "In r²SCAN+rVV10, a gap as narrow as this crystal's is often half the real one, or less."]}, "run_times": {"this_property": ["r²SCAN+rVV10 relaxation in a fixed cell, 9 runs (4 atoms, 396 k-points): from 6 s (1 step) to 12 s (5 steps) on 16 vCPUs (AMD EPYC), summing to 79 s.", "r²SCAN+rVV10 single point with band energies, 3 runs (4 atoms, 216 k-points, bands at 96 k-points): 10 s each on 4 vCPUs (AMD EPYC), summing to 30 s.", "Together these used 23 vCPU-minutes."]}}